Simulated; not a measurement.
{"material": "amorphous As₂₂Te₇₈", "nominal_atomic_percent": {"As": 22.0, "Te": 78.0}, "how_its_cells_were_made": "A learned potential (a NEP) cooled 6 melts of about 100 atoms (starting temperature 1200 K) at 0.7 K/ps, under 0.3 GPa, and another, PET-MAD, annealed them. VASP, in r²SCAN+rVV10 without spin, then relaxed each glass's atoms and volume at 0 K. The melts were cooled under a load, which was chosen to bring six trial glasses near their measured densities. So fast a quench leaves more disorder than a real glass has, and the composition may really crystallise or unmix.", "cell": "Number 6 of 6. One cell's values scatter about the glass's.", "atoms_in_the_cell": {"As": 22, "Te": 78}, "structure": {"method": "A learned potential's quench, last relaxed in r²SCAN+rVV10 by our DFT code.", "cubic_cell_side_angstrom": 15.184, "positions_angstrom": {"As": [[2.93, 1.33, 3.59], [1.84, 10.62, 3.66], [2.82, 12.99, 9.72], [9.86, 15.06, 4.46], [7.17, 12.13, 14.63], [1.03, 9.26, 1.75], [14.8, 3.27, 9.94], [6.13, 4.23, 10.55], [3.38, 12.54, 12.05], [9.81, 10.13, 13.16], [4.64, 9.26, 13.14], [2.38, 12.74, 2.49], [12.78, 7.21, 3.67], [4.26, 6.76, 13.06], [11.99, 14.48, 1.63], [9.41, 10.13, 6.08], [10.16, 13.78, 13.67], [3.23, 11.72, 0.38], [5.62, 6.0, 6.04], [1.46, 13.98, 12.72], [0.1, 13.13, 1.63], [9.68, 11.77, 15.08]], "Te": [[14.86, 7.47, 6.73], [14.57, 10.84, 4.48], [11.76, 9.17, 6.77], [9.6, 8.45, 10.2], [10.65, 3.68, 10.49], [12.3, 9.32, 10.16], [11.99, 13.37, 7.28], [8.87, 3.86, 14.35], [6.93, 12.23, 11.27], [1.25, 4.48, 14.65], [7.63, 13.81, 5.26], [0.41, 3.19, 7.2], [2.36, 10.27, 7.39], [5.09, 3.35, 8.24], [2.94, 5.43, 2.11], [13.44, 5.53, 10.04], [14.67, 0.81, 4.12], [3.56, 12.5, 6.12], [9.22, 0.28, 9.25], [9.43, 12.29, 7.64], [2.94, 15.09, 14.61], [11.99, 5.3, 2.03], [12.83, 1.72, 2.24], [11.79, 13.26, 4.55], [12.47, 9.14, 1.81], [3.49, 9.1, 0.94], [4.99, 6.59, 10.54], [6.72, 14.69, 14.66], [9.06, 6.4, 11.98], [9.39, 14.88, 1.82], [14.02, 7.11, 0.54], [7.76, 0.25, 12.05], [7.24, 8.71, 0.67], [5.15, 0.63, 11.15], [4.9, 2.76, 0.82], [9.96, 10.73, 3.5], [12.58, 14.51, 14.26], [6.81, 4.93, 0.48], [13.61, 5.04, 6.31], [4.49, 3.11, 12.27], [12.61, 6.67, 13.33], [0.61, 11.66, 14.71], [9.69, 4.3, 8.02], [3.19, 6.68, 6.6], [5.99, 10.29, 5.25], [14.84, 11.24, 10.57], [1.25, 3.39, 3.3], [13.28, 1.44, 6.51], [7.62, 5.03, 3.27], [1.98, 0.23, 10.43], [4.77, 7.98, 4.31], [6.06, 14.41, 3.03], [13.36, 13.57, 10.75], [0.4, 7.15, 9.47], [10.81, 6.91, 5.44], [3.32, 1.01, 6.18], [8.66, 8.27, 3.01], [2.63, 4.73, 8.7], [8.19, 1.98, 7.39], [12.58, 1.78, 9.7], [14.97, 11.3, 7.29], [1.61, 6.72, 13.04], [5.28, 2.53, 3.59], [9.6, 7.82, 14.48], [5.95, 9.7, 8.05], [7.25, 7.26, 7.69], [6.09, 11.82, 1.88], [6.44, 9.43, 11.18], [0.99, 7.06, 3.29], [12.31, 3.85, 13.84], [5.4, 12.98, 8.97], [1.37, 14.23, 6.67], [2.37, 10.1, 12.04], [10.73, 12.89, 11.2], [12.43, 9.94, 12.93], [14.76, 2.85, 13.0], [0.57, 0.44, 0.74], [9.98, 3.7, 3.39]]}}, "density": {"method": "The volume that VASP's r²SCAN+rVV10 gave after the learned potential's quench.", "known_error": "It was about 4% under the measured density in 32 chalcogenide glasses and films.", "g_per_cm3": 5.5}, "thermal_conductivity": {"method": "Calculated by the harmonic theory of Allen and Feldman, in r²SCAN+rVV10 without spin, by our plane-wave PAW DFT code. That relaxed the cell's atoms again at its volume, to 0.003 eV/Å, and found its force constants by perturbation theory, at 300 eV and Γ. They were interpolated to 4×4×4 wavevectors. The long-ranged forces of the Born charges are left out in this cell, where the filled and empty levels at that k-point, which may be a defect's, lie within 0.5 eV, and the levels there are smeared by 0.05 eV. A mode's diffusivity sums its couplings to the others by the heat flux, and we gave that sum's delta function a Gaussian's standard deviation of 0.27 meV, which is four spacings of the lower half of the modes. The modes have Bose–Einstein statistics, and the structure is frozen at every temperature. Anharmonicity, the long free paths of sound waves, any electrons' heat and a film's interfaces are left out.", "known_error": "It usually reads low, and it failed its check on changes. For about 35 chalcogenide glasses and films at room temperature, it gave a median of about 0.75 of the measured value, and 0.6 to 1.15 for eight in ten. Most bulk selenides read about 0.7, as did Ge₂Sb₂Te₅, the best-measured film, while one laboratory's films and two Te-rich glasses mostly read high. It followed the changes among bulk Ge–Ga–Se glasses, but among like tellurides it did worse than assuming none. Other temperatures are unchecked, and many such glasses soften or crystallise below 600 K.", "cautions": ["Some of these results are doubtful; see the notes after them."], "at_300_k_w_per_m_k": 0.119, "along_x_y_and_z_at_300_k_w_per_m_k": [0.115, 0.116, 0.127], "by_temperature_w_per_m_k": {"100 K": 0.113, "150 K": 0.117, "200 K": 0.118, "250 K": 0.119, "300 K": 0.119, "400 K": 0.12, "500 K": 0.12, "600 K": 0.12}, "notes_on_the_results": {"cautions": ["In this cell, some interpolated modes away from Γ are imaginary, and are left out."]}}, "run_times": ["r²SCAN+rVV10 relaxation, perturbation theory and Allen–Feldman sums in our DFT code (100 atoms): 3,456 s on 16 vCPUs (AMD EPYC)."]}